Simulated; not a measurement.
{"film": "amorphous In–Ga–Zn oxide (In:Ga:Zn = 1:1:4)", "defect": "an oxygen vacancy", "series": "Oxygen vacancies in amorphous In–Ga–Zn oxide (In:Ga:Zn = 1:1:4), from site to site", "method": "Plane-wave PAW DFT in our DFT code, at the one k-point (¼, ¼, ¼) and at the film's own fixed lattice. r²SCAN found the structures, with the middle of a smooth cutoff at 330 eV in the searches and then at 540 eV. HSE06, DD-PBE0 and HISS are single points at those structures, at 510 eV. DD-PBE0 has 1/ε∞ = 0.272 of exact exchange, by the film's calculated ε∞, and HISS is a double range-separated hybrid. An even number of electrons was relaxed without spin, and then tested for a lower magnetic state in r²SCAN, but in the hybrids only at saddles with a narrow gap. \"HSE06, relaxed\" is no single point, but has each structure converged again in HSE06. At each charge DFT relaxed starting structures about the site, and for a full shell that stayed there a learned potential proposed more. The lowest form at the site was taken, which needn't be the lowest in the cell. Where hops were searched, it then settled, step by step, into any lower minimum that it reaches with its electrons kept, either over less than 0.2 eV or, if that minimum is no hop away, by a way no higher than its lowest hop. Values are for the settled form unless they say otherwise. A vacancy lies at that O site of the perfect film which is left over when all O are matched to those by the least movement, so it can move while trapped electrons stay on some of the same metals. An ionised one often settles at another site, and its main level then includes that move. Annealing, which wasn't done, would let an ionised one find lower sites and the glass close up further about it, and so raise its levels. A formation energy has the Fermi level at the conduction edge, counts O from ½O₂ and H from ½H₂ at rest, and has Kumagai and Oba's correction for a charge's images. A level (q/q′) is the Fermi level at which those charges tie. Levels are counted from the same method's conduction edge in the perfect cell, with its atoms at rest, so a negative one is in the gap and a positive one in the band. That edge is at Γ, from a 2×2×2 mesh. Electrons that spread over more than a quarter of the atoms are the band's, and give no value. Atoms' shares and charges, lengths and harmonic wavenumbers are r²SCAN's. A free energy adds the ideal gas and three modes for each atom that comes or goes, and no other change in the film's vibrations or edges. To see whether the glass itself had relaxed, each full shell's form was undone, with any missing O put back in the best of up to 25 holes. A form one hop away wasn't, and may include such a gain. It's the end of one of the lowest few hops, and others may end lower. In, Ga and Zn count as bonded to O within 2.65, 2.35 and 2.5 Å, and to H within 2.45, 2.2 and 2.25. A bond to O is broken or made if it passes that by 0.15 Å on both sides. Coordinates are in Å from the O, the vacant site, the H or the middle of two H.", "film's_making": "The film is modelled by 6 cubic, periodic and stoichiometric cells of 156 atoms, with no surface and no hydrogen of their own. A learned potential cooled each from a melt, at 10 K/ps from 1,900 to 700 K, at no pressure. 2 more of this film's cells were dropped for beginning to crystallise. r²SCAN relaxed the cells to zero pressure, though a cube keeps a shear stress of about 1 GPa, and aged them: it put a vacancy (neutral, and +2) or a proton at each O, or a hydride beside each metal atom, relaxed, undid that and relaxed again, and kept any form that was over 0.04 eV lower with no O–O or metal–metal bond. A wider search can still find lower ones. A sputtered or ALD film isn't made so, and its structure may differ.", "known_errors": "At 34 sites r²SCAN's search was repeated with twice the effort and another seed. Of their 60 forms, 49 kept their energy within 0.05 eV. Seven came out lower, by up to 0.4 eV (about 30% of r²SCAN's gap), and four higher, by up to 0.75. Forms in five compositions were relaxed again in cells eight times as large, in r²SCAN at the lower cutoff and with no new search. Some bare vacancies then gave their electrons to the band, and fell by 0.4 to 1.5 eV (30% of r²SCAN's gap or more), so the small cell can hold forms that a film wouldn't. They were all three neutral ones whose filled level lay within 0.3 eV of the conduction edge, three of 13 from there to 0.7, and seven of nine at +1 within 0.6, but none of 13 deeper forms. With electrons kept at the defect, 39 levels moved by 0.05 eV (root mean square; 4% of that gap), and 81 formation energies by 0.06, but 20 others, in which more than five atoms move over 0.5 Å, by 0.18 (15%). At the same structures, 16 r²SCAN levels differed in VASP by 0.04 eV, and 40 formation energies by 0.07 (root mean squares; 3 and 5% of the gap). From each method's conduction edge, 29 levels lay on average 0.57 eV higher in r²SCAN than in the RPA with G₀W₀'s edge, and 0.40 higher in HSE06 (19 and 14% of G₀W₀'s gap). DD-PBE0's and HISS's differed from the RPA's by 2 and 5% of it (root mean squares), though their gaps are 17% wider. Where the ionised vacancy barely stays at its site, how far it settles depends on the search. ", "lab_check": "We found no measured thermodynamic level or formation energy of this defect in an amorphous film, so those and their trends with composition are unchecked. In crystalline ZnO, each method makes the vacancy deep, with no stable +1 charge, as is observed. Its filled level's depth there was 32% (1.0 eV) less than its absorption peak's energy in HSE06, which misses our bar of 0.8 eV, and 9 to 11% less in DD-PBE0 and HISS. With no bar set, 53 neutral vacancies' filled levels in amorphous InGaZnO₄ were compared with the mean optical depths of states in two sorts of transistor, which were put down to vacancies only by comparison with DFT. On average HSE06's were 17 and 31% too shallow, DD-PBE0's 36 and 13% too deep, and HISS's within 15%. HSE06's gap of amorphous InGaZnO₄ is 21% under measured ones, and DD-PBE0's and HISS's are 8 to 9% over.", "cell": {"atoms": "In12 Ga12 Zn48 O84", "side_Å": 12.49, "film's_density_g/cm³": 5.7}, "site": "cell 1, site 103 (Zn4), an O that was chosen at random, apart from its cell's others", "that_O_in_the_perfect_film": {"its_metals_(and_how_many_O_each_has)": "Zn at 1.99 Å (4 O), Zn at 2.03 Å (5 O), Zn at 2.04 Å (4 O), Zn at 2.09 Å (4 O)", "Bader_charge_e": -1.3, "electron's_potential_energy_over_the_mean_at_O_eV": -0.02, "atoms_within_3.5_Å_xyz": "O 0.00 0.00 0.00; Zn 0.06 -0.29 -1.97; Zn 0.04 -1.98 0.45; Zn -1.79 0.92 0.30; Zn 0.70 1.96 -0.22; Zn 2.44 0.24 1.20; O 2.03 -1.78 1.21; O -1.15 2.75 -0.31; O 1.75 2.11 1.43; O -0.14 1.46 -2.80; O -1.37 -1.54 -2.44; O -2.18 -2.40 -0.15; O -3.01 0.51 -1.14; O -2.49 0.54 2.06; O 1.70 -1.15 -2.64; In -1.26 -0.73 3.10; O -0.63 -2.56 2.27"}, "cell's_gap_eV": {"r²SCAN": 1.2, "HSE06": 2.38, "DD-PBE0": 3.29, "HISS": 3.28, "HSE06, relaxed": 2.43}, "calculated_static_permittivity_in_the_correction": 12.2, "charges": [{"charge": "+2", "starting_structures": "29, of which 5 went to another place or bonding", "has_settled_at_another_O_site": {"its_metals_(and_how_many_O_each_has)": "Zn at 1.96 Å (4 O), Zn at 1.97 Å (4 O), Zn at 2.01 Å (4 O), In at 2.22 Å (6 O)", "Bader_charge_e": -1.27, "electron's_potential_energy_over_the_mean_at_O_eV": 0.22}, "from_the_chosen_site_Å": 3.09, "film's_change": {"furthest_move": "O by 2.90 Å", "move_over_0.5_Å": "1 O and 2 Zn", "bonds_broken": "1 In–O and 1 Zn–O", "bonds_made": "5 Zn–O"}, "atoms_within_3.5_Å_xyz": "Zn -1.33 -0.32 -1.97; Zn 0.60 -2.29 -0.56; Zn -1.24 0.39 2.06; O 0.41 0.35 -2.49; In 1.15 2.27 0.18; O 1.38 -1.90 1.28; O 2.68 0.82 0.31; O -0.58 2.59 -0.98; O -1.41 -1.49 1.95; O -1.20 -2.22 -1.43; O 0.49 0.38 2.89; Zn 2.46 0.25 -1.81; O 2.21 -1.78 -1.69; O -2.57 1.53 1.49; Zn 2.89 -0.54 1.69; Ga 0.16 -2.16 2.65", "formation_energy_eV": {"r²SCAN": 3.27, "HSE06": 3.51, "DD-PBE0": 4.32, "HISS": 4.51, "HSE06, relaxed": 3.54}, "of_which_the_images'_correction_in_r²SCAN_eV": 0.47, "a_lower_form_one_hop_away": {"hop": "the vacancy moves", "barrier_in_r²SCAN_eV": 0.52, "formation_energy_eV": {"r²SCAN": 2.61, "HSE06": 2.83, "DD-PBE0": 3.63, "HISS": 3.79, "HSE06, relaxed": 2.83}}, "formation_energy_at_the_chosen_site,_before_it_settles_eV": {"r²SCAN": 3.82, "HSE06": 4.11, "DD-PBE0": 4.92, "HISS": 5.17, "HSE06, relaxed": 4.15}}, {"charge": "+1", "starting_structures": "4, of which 4 gave electrons to the conduction band", "no_form": "r²SCAN found none here, and the hybrids weren't tried."}, {"charge": "0", "starting_structures": "37, of which 3 gave electrons to the conduction band", "trapped_electrons": {"of_the_highest_filled_level": "Zn with 3 O has 14% (and gains 0.46 e), Zn with 3 O has 11% (and gains 0.33 e), Zn with 3 O has 9% (and gains 0.26 e), Zn with 4 O has 7% (and gains 0.18 e)", "closest_of_those_metals": "Zn–Zn at 2.57 Å, against 2.75 in the perfect film"}, "film's_change": {"furthest_move": "Zn by 0.28 Å"}, "atoms_within_3.5_Å_xyz": "Zn 0.04 -0.25 -1.69; Zn -1.62 0.81 0.23; Zn 0.68 1.87 -0.24; Zn -0.05 -2.08 0.42; Zn 2.49 0.25 1.22; O 1.95 -1.74 1.15; O -1.15 2.75 -0.32; O 1.72 2.08 1.41; O -1.32 -1.52 -2.38; O -0.15 1.40 -2.78; O -2.43 0.49 1.97; O -3.02 0.46 -1.08; O 1.64 -1.12 -2.57; O -2.16 -2.45 -0.13; In -1.26 -0.75 3.10; O -0.64 -2.59 2.27", "trapped_electrons'_Kohn–Sham_level_eV": {"r²SCAN": -0.66, "HSE06": -1.29, "DD-PBE0": -2.1, "HISS": -1.79, "HSE06, relaxed": -1.23}, "formation_energy_eV": {"r²SCAN": 3.98, "HSE06": 3.83, "DD-PBE0": 3.9, "HISS": 4.3, "HSE06, relaxed": 3.82}, "a_lower_form_one_hop_away": {"hop": "the vacancy moves", "barrier_in_r²SCAN_eV": 1.27, "formation_energy_eV": {"r²SCAN": 3.47, "HSE06": 3.36, "DD-PBE0": 3.44, "HISS": 3.97, "HSE06, relaxed": 3.35}}}], "level_(+2/0)_from_the_conduction_edge_eV": {"r²SCAN": 0.35, "HSE06": 0.16, "DD-PBE0": -0.21, "HISS": -0.1, "HSE06, relaxed": 0.14}, "that_level_with_the_lower_forms_one_hop_away_eV": {"r²SCAN": 0.43, "HSE06": 0.26, "DD-PBE0": -0.09, "HISS": 0.09, "HSE06, relaxed": 0.26}, "stable_charge_at_the_conduction_edge,_before_any_hop": {"r²SCAN": "+2", "HSE06": "+2", "DD-PBE0": "0", "HISS": "0", "HSE06, relaxed": "+2"}, "those_methods_agree_on_it": false, "levels_with_every_charge_at_the_chosen_site_eV": {"(+2/0)": {"r²SCAN": 0.08, "HSE06": -0.14, "DD-PBE0": -0.51, "HISS": -0.44, "HSE06, relaxed": -0.16}}, "repeats": [{"method": "Exact exchange with RPA correlation in our DFT code, on r²SCAN's orbitals, with a screening cutoff of 200 eV and at the same k-point and structures. The program warns of so coarse a mesh, but in one InGaZnO₄ cell a 2×2×2 one moved a level and two barriers by under 0.01 eV (about 1% of a barrier). The gap and the edge are G₀W₀'s, on r²SCAN, with a 2×2×2 mesh and a screening cutoff of 100 eV, and the images' correction is r²SCAN's.", "cell's_gap_eV": 2.85, "level_(+2/0)_from_the_conduction_edge_eV": -0.1}], "notes": ["At charge +2, the film doesn't go back once the defect is undone, but in r²SCAN stays 0.24 eV over where it began.", "In HISS, the other charge is the stable one after that hop."], "note_on_the_runs": "A run of rough relaxations has up to four, with the time of all and the steps of the longest.", "run_times": ["rough r²SCAN relaxations of a search, in our DFT code, 30 runs (155 to 156 atoms): 43 to 473 s each on 8 vCPUs (AMD EPYC, Intel Xeon).", "relaxations with a learned potential, and not DFT, 2 runs (155 atoms): 6 to 7 s each on one shared H100.", "r²SCAN relaxation and single point, in our DFT code, 4 runs (155 to 156 atoms): 231 to 335 s each on 8 vCPUs (AMD EPYC, Intel Xeon).", "single points in HSE06, DD-PBE0, HISS, with the search for lower states, in our DFT code, 4 runs (155 to 156 atoms): 35 to 47 s each on one H200.", "HSE06 relaxation and single point, in our DFT code, 4 runs (155 to 156 atoms): 19 to 23 s each on one H200.", "rough r²SCAN relaxations of a search, in our DFT code (155 atoms): 527 s on 4 vCPUs (Intel Xeon).", "the molecule O₂ in each method, in our DFT code (2 atoms): 50 s on one H200.", "r²SCAN force constants by finite differences, in our DFT code (156 atoms): 209 s on 8 vCPUs (AMD EPYC).", "single point with r²SCAN, then GW, in our DFT code (156 atoms): 38 s on one H200.", "single point with r²SCAN, then the RPA, in our DFT code, 2 runs (155 atoms): 75 s each on one H200.", "rough r²SCAN relaxations of a search, in our DFT code (156 atoms): 11 s on one H200.", "r²SCAN relaxation and single point, in our DFT code (156 atoms): 15 s on one H200.", "single points in r²SCAN, HSE06, DD-PBE0, HISS, with the search for lower states, in our DFT code (156 atoms): 98 s on one H200.", "single points in HSE06, with the search for lower states, in our DFT code (156 atoms): 32 s on one H200."]}